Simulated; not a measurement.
{"material": "amorphous B₂O₃ on monolayer MoS₂", "family": "amorphous insulators on monolayer channels", "design": {"channel": "MoS2", "host": "B", "guest": null, "share": 0.4, "nitrogen": 0}, "what": "one periodic stack of amorphous B₂O₃ and monolayer MoS₂, with two interfaces", "formula": "Mo12B58H8O91S24", "method": "A stack is periodic, with one perfect trigonal prismatic sheet of 12 formula units between the two faces of a film of the insulator. The film was melted and quenched alone by the learned potential PET-MAD, with every mass set to 25 u, and four hydrogens on each face, which extra anions balance (two H₂O in an oxide). Restraints kept it within 21 Å, the anions apart, and each hydrogen on an anion near its face. That potential, with D3's dispersion, laid the sheet on the film and set the stack's height. Then r²SCAN+rVV10 relaxed its atoms for up to about eight steps at Γ, and r²SCAN at one other k-point lined up the sheet and the film's middle by the potentials at their atoms. The insulator's edges are medians over 6 cells of the glass alone, which PET-MAD quenched and r²SCAN relaxed. They are from PBE0 with 1/ε∞ of exact exchange, in one snapshot of PET-MAD's zero-point and 300 K vibrations. The sheet is cut from the 2H crystal, as r²SCAN+rVV10 relaxes that. Its edges are the free sheet's in HSE06, each moved as spin–orbit coupling moves r²SCAN's. The code is our DFT code, but for the crystal, the spin–orbit shifts and the glass's ε∞, which are VASP's. VASP is version 6.6.1, in our patched build r9 for the channel, and its unpatched build for the permittivity. Stacks and cells of the glass are tested by their structures, with limits of our own, and those that fail are left out of the means. A stack fails if its film flew apart in the melt, if its film is polarised, if it holds a molecule of N₂, or if it partly crystallised. A cell of the glass fails for either of the last two reasons, and also counts as partly crystallised if neighbouring cations' bond-order vectors q₆ overlap by over 0.5 on average. One with a bond between two anions is also run in r²SCAN on 2×2×2 k-points, and fails unless it has a gap of at least 0.5 eV there. Any that fail several tests are counted under only one. The method's own check against measurements was made without these tests. A film counts as polarised if its ions' formal charges, such as −2 for O, add up to a dipole of over 15 e Å, or if its potential varies by over 1 eV with depth. That potential is r²SCAN's at the atoms, less the bulk glass's, averaged over each of six layers 3 Å deep, and without the part that the two surfaces share in the median of this design's films. In 2 of the 6 cells of the glass that count, the relaxation stopped with a force of over 0.1 eV/Å left. The largest is 0.24 eV/Å. In 1 of the 6 cells of the glass that count, the conduction edge passes over a different number of empty levels in the snapshot than at rest, so its shift with the vibrations is partly a change of level.", "check_against_measurements": {"summary": "This method failed its check, against 20 barriers for holes by photoemission on MoS₂ and WS₂ of one or more layers. A change of insulator was 1.31 eV off (root mean square), where 0.5 was allowed and predicting no change gives 1.28. The values were 1.0 eV off, and the worst, one each of TiO₂ and ZnO, 2.5 eV. Three changes of channel on silica were 0.95 eV off, against 0.57. Six conduction edges by internal photoemission were from 0.4 eV too low to 1.4 eV too high. These figures are from before hydrogen was tethered to the anions in the melt. The channel's gap, which the barrier for electrons subtracts, is unchecked, as are the density, the permittivity and the bonds.", "properties": {}}, "caveats": ["A stack has a gap if r²SCAN gives it over 0.3 eV at its one k-point. The others are averaged in, and the mean is unsound if they are the majority.", "By our own rule, a cell is partly crystallised if its cations' strongest Bragg peak is over half a perfect crystal's. Glassy ones have 0.15 to 0.4 of it, and some lie between.", "The hybrid's gaps of these glasses can miss those of real films by about 2 eV either way. Silica's is 9.9 eV against a measured 8.9 (Afanas'ev and Stesmans, 2000).", "The quick quench leaves defects in some films, such as molecules of water, or silicon with under four anions."], "caution": "Some of these results are doubtful; see the notes after them.", "this_stack": {"electron_barrier_ev": 4.146, "hole_barrier_ev": 4.149, "r2scan_gap_at_one_k_point_ev": 2.126}, "mean_of_all_stacks": {"electron_barrier_ev": 3.7, "hole_barrier_ev": 4.595, "percent_with_a_gap": 100.0}, "stacks_in_the_mean": "9 of 16", "partly_crystallised": false, "strongest_bragg_peak_of_the_cations": 0.167, "closest_pair_across_without_hydrogen": {"atoms": "S–B", "angstrom": 3.13}, "hydrogens_on_no_anion": 0, "oxygens_with_two_or_more_hydrogens": 2, "quench_ps": 15.0, "structure_from_learned_potential": {"lattice_angstrom": [[11.0, 0.0, 0.0], [-5.5, 9.526, 0.0], [0.0, 0.0, 28.512]], "sites_fractional": [["Mo", 0.1523, 0.6618, 0.0558], ["S", 0.82, 0.3295, 0.0004], ["S", 0.8188, 0.327, 0.1094], ["Mo", 0.3183, 0.9952, 0.055], ["S", 0.9866, 0.6624, 0.0012], ["S", 0.9859, 0.6624, 0.1102], ["Mo", 0.1522, 0.1625, 0.0548], ["S", 0.8191, 0.8281, 0.0012], ["S", 0.8191, 0.8299, 0.1101], ["Mo", 0.3176, 0.4936, 0.0555], ["S", 0.9858, 0.1626, 0.0003], ["S", 0.9859, 0.1623, 0.1096], ["Mo", 0.4844, 0.8283, 0.055], ["S", 0.1522, 0.4957, 0.0009], ["S", 0.1513, 0.4944, 0.1101], ["Mo", 0.4849, 0.3278, 0.0549], ["S", 0.1513, 0.9953, 0.0007], ["S", 0.1528, 0.9975, 0.1095], ["Mo", 0.6526, 0.6616, 0.0554], ["S", 0.3189, 0.3286, 0.0004], ["S", 0.3186, 0.3276, 0.1096], ["Mo", 0.8194, 0.9958, 0.055], ["S", 0.4844, 0.6603, 0.0012], ["S", 0.4856, 0.6621, 0.1094], ["Mo", 0.652, 0.162, 0.0545], ["S", 0.317, 0.8274, 0.001], ["S", 0.3191, 0.8296, 0.11], ["Mo", 0.8193, 0.4949, 0.0553], ["S", 0.4847, 0.1616, 0.0001], ["S", 0.4858, 0.1621, 0.1093], ["Mo", 0.9861, 0.8292, 0.0556], ["S", 0.6526, 0.4952, 0.0008], ["S", 0.6516, 0.4944, 0.1097], ["Mo", 0.9859, 0.3283, 0.0551], ["S", 0.6518, 0.9947, 0.0002], ["S", 0.6519, 0.9955, 0.1087], ["O", 0.3292, 0.3977, 0.5006], ["O", 0.3823, 0.3643, 0.5768], ["O", 0.0059, 0.5775, 0.8004], ["O", 0.4928, 0.2198, 0.8757], ["O", 0.9257, 0.8574, 0.272], ["B", 0.2845, 0.136, 0.4321], ["O", 0.9221, 0.3912, 0.8543], ["B", 0.7534, 0.8438, 0.8964], ["O", 0.9548, 0.5098, 0.6045], ["O", 0.6031, 0.3455, 0.7273], ["B", 0.3901, 0.6375, 0.2399], ["B", 0.4351, 0.6275, 0.7307], ["B", 0.6202, 0.8833, 0.7167], ["O", 0.3671, 0.5145, 0.2188], ["O", 0.3263, 0.2839, 0.2261], ["O", 0.6675, 0.6049, 0.5274], ["B", 0.9783, 0.6365, 0.5893], ["O", 0.1972, 0.6172, 0.4135], ["B", 0.879, 0.2587, 0.8709], ["O", 0.8608, 0.0694, 0.6504], ["O", 0.5725, 0.1775, 0.5622], ["O", 0.7971, 0.4134, 0.216], ["O", 0.5931, 0.4603, 0.3536], ["O", 0.8137, 0.7759, 0.4715], ["O", 0.0387, 0.0398, 0.8546], ["O", 0.1885, 0.9762, 0.6779], ["O", 0.2865, 0.8114, 0.3001], ["O", 0.9589, 0.9393, 0.6843], ["B", 0.3879, 0.4381, 0.6155], ["B", 0.8531, 0.7191, 0.2849], ["O", 0.0126, 0.9699, 0.346], ["B", 0.6494, 0.1238, 0.7475], ["B", 0.0849, 0.2336, 0.2889], ["O", 0.716, 0.5323, 0.6756], ["O", 0.8213, 0.2367, 0.3345], ["O", 0.835, 0.984, 0.8984], ["B", 0.9795, 0.4464, 0.8118], ["O", 0.3182, 0.5494, 0.705], ["O", 0.6351, 0.1973, 0.2849], ["B", 0.4477, 0.2949, 0.2415], ["B", 0.8479, 0.9593, 0.6771], ["O", 0.7385, 0.6253, 0.4069], ["B", 0.8217, 0.4913, 0.2559], ["O", 0.6096, 0.7878, 0.9039], ["B", 0.3253, 0.1233, 0.3461], ["O", 0.5058, 0.491, 0.6431], ["O", 0.1652, 0.9301, 0.5388], ["O", 0.7999, 0.7529, 0.8874], ["O", 0.9299, 0.3034, 0.6335], ["O", 0.8524, 0.6272, 0.2528], ["O", 0.0489, 0.1011, 0.2759], ["B", 0.5083, 0.0491, 0.5825], ["B", 0.9932, 0.9766, 0.2989], ["O", 0.7237, 0.8646, 0.6973], ["B", 0.6749, 0.4873, 0.7204], ["O", 0.125, 0.5219, 0.6599], ["O", 0.1809, 0.0255, 0.7942], ["B", 0.2248, 0.8953, 0.7042], ["B", 0.3036, 0.3753, 0.4535], ["B", 0.3081, 0.3087, 0.537], ["B", 0.6866, 0.7016, 0.4944], ["O", 0.2955, 0.0248, 0.3121], ["O", 0.483, 0.2008, 0.2247], ["O", 0.1501, 0.9023, 0.2102], ["O", 0.4984, 0.7711, 0.73], ["B", 0.0297, 0.8667, 0.3673], ["B", 0.7087, 0.588, 0.3611], ["B", 0.9455, 0.6508, 0.8169], ["B", 0.069, 0.9578, 0.6573], ["B", 0.6058, 0.5932, 0.7812], ["O", 0.0135, 0.3759, 0.7791], ["O", 0.7468, 0.1777, 0.8876], ["O", 0.5781, 0.7216, 0.4824], ["B", 0.1186, 0.5346, 0.3768], ["O", 0.9741, 0.8202, 0.4104], ["B", 0.2446, 0.5132, 0.6644], ["B", 0.8431, 0.7437, 0.4287], ["B", 0.2789, 0.5863, 0.4412], ["O", 0.8239, 0.4305, 0.2975], ["O", 0.5085, 0.9416, 0.5579], ["B", 0.7524, 0.6578, 0.8513], ["B", 0.3847, 0.8895, 0.6449], ["O", 0.6421, 0.0158, 0.7227], ["O", 0.6102, 0.0899, 0.2103], ["B", 0.9535, 0.0804, 0.8744], ["B", 0.4545, 0.811, 0.5778], ["O", 0.1655, 0.8424, 0.7467], ["O", 0.3367, 0.6309, 0.2834], ["O", 0.4041, 0.7882, 0.6231], ["B", 0.1666, 0.0912, 0.8331], ["O", 0.3417, 0.6667, 0.4795], ["O", 0.4271, 0.8604, 0.8964], ["O", 0.2927, 0.4733, 0.4277], ["O", 0.007, 0.792, 0.8097], ["O", 0.791, 0.0119, 0.2106], ["B", 0.4175, 0.2374, 0.8411], ["B", 0.9593, 0.3043, 0.3494], ["B", 0.4577, 0.6947, 0.5051], ["O", 0.4805, 0.2942, 0.799], ["B", 0.6099, 0.4569, 0.6437], ["B", 0.7501, 0.5545, 0.5443], ["O", 0.2913, 0.2624, 0.43], ["O", 0.0969, 0.7612, 0.5984], ["B", 0.1168, 0.8864, 0.7827], ["O", 0.9744, 0.2125, 0.8694], ["B", 0.58, 0.1689, 0.241], ["O", 0.8778, 0.6461, 0.5629], ["O", 0.2192, 0.1677, 0.5353], ["O", 0.6077, 0.3509, 0.6191], ["B", 0.9169, 0.2821, 0.7489], ["O", 0.5347, 0.3995, 0.2731], ["O", 0.9592, 0.2385, 0.7109], ["O", 0.8219, 0.5874, 0.8414], ["O", 0.6974, 0.413, 0.5419], ["O", 0.0618, 0.9566, 0.6093], ["B", 0.5051, 0.3748, 0.32], ["B", 0.2268, 0.8817, 0.3198], ["O", 0.0039, 0.404, 0.3838], ["O", 0.3151, 0.8567, 0.6863], ["B", 0.5394, 0.2572, 0.7643], ["O", 0.6372, 0.6396, 0.8266], ["B", 0.2583, 0.6768, 0.3059], ["O", 0.2429, 0.9562, 0.8961], ["O", 0.047, 0.2639, 0.3309], ["O", 0.4698, 0.7621, 0.218], ["O", 0.7877, 0.6832, 0.3273], ["O", 0.2769, 0.4546, 0.6271], ["B", 0.5206, 0.8321, 0.9003], ["B", 0.0079, 0.4477, 0.6329], ["B", 0.2136, 0.0532, 0.5149], ["B", 0.1079, 0.8859, 0.5819], ["O", 0.2984, 0.0779, 0.3914], ["O", 0.2822, 0.2076, 0.8496], ["O", 0.1644, 0.344, 0.2593], ["O", 0.4809, 0.5637, 0.7615], ["O", 0.3816, 0.2602, 0.3333], ["B", 0.2838, 0.3807, 0.2351], ["B", 0.7018, 0.0469, 0.2117], ["B", 0.9163, 0.2046, 0.665], ["O", 0.4523, 0.7047, 0.5531], ["O", 0.4409, 0.0213, 0.6252], ["B", 0.6247, 0.3137, 0.5751], ["O", 0.7045, 0.5801, 0.7562], ["O", 0.778, 0.2365, 0.7593], ["O", 0.2593, 0.0541, 0.4705], ["O", 0.106, 0.8142, 0.3457], ["O", 0.5338, 0.1294, 0.7622], ["B", 0.7611, 0.2883, 0.3055], ["O", 0.1484, 0.5805, 0.3319], ["H", 0.2087, 0.0011, 0.2166], ["H", 0.7991, 0.4633, 0.188], ["H", 0.5067, 0.7515, 0.1886], ["H", 0.0584, 0.8811, 0.2212], ["H", 0.2964, 0.9076, 0.8946], ["H", 0.1475, 0.8867, 0.903], ["H", 0.4294, 0.1622, 0.9003], ["H", 0.686, 0.2171, 0.8829]]}, "structure_after_r2scan": {"lattice_angstrom": [[11.0, 0.0, 0.0], [-5.5, 9.526, 0.0], [0.0, 0.0, 28.512]], "sites_fractional": [["Mo", 0.129, 0.6626, 0.0496], ["S", 0.7959, 0.3297, 0.9942], ["S", 0.7958, 0.3287, 0.1038], ["Mo", 0.2952, 0.9957, 0.0492], ["S", 0.9629, 0.663, 0.9946], ["S", 0.9621, 0.6621, 0.1044], ["Mo", 0.1288, 0.1627, 0.0491], ["S", 0.7964, 0.8295, 0.995], ["S", 0.7956, 0.8296, 0.1044], ["Mo", 0.2951, 0.4956, 0.049], ["S", 0.9622, 0.1626, 0.9944], ["S", 0.9627, 0.163, 0.1042], ["Mo", 0.4621, 0.8297, 0.0491], ["S", 0.1287, 0.4963, 0.9944], ["S", 0.129, 0.4954, 0.1041], ["Mo", 0.4618, 0.3291, 0.0488], ["S", 0.1281, 0.9954, 0.9946], ["S", 0.1293, 0.9967, 0.1042], ["Mo", 0.6294, 0.6632, 0.0492], ["S", 0.295, 0.329, 0.994], ["S", 0.2955, 0.3294, 0.1036], ["Mo", 0.7961, 0.9963, 0.0494], ["S", 0.4621, 0.6628, 0.9944], ["S", 0.4621, 0.6626, 0.1034], ["Mo", 0.6291, 0.1628, 0.0489], ["S", 0.2948, 0.8287, 0.9947], ["S", 0.2958, 0.8297, 0.1042], ["Mo", 0.7961, 0.4959, 0.0492], ["S", 0.4617, 0.162, 0.9943], ["S", 0.4623, 0.163, 0.1037], ["Mo", 0.9624, 0.8291, 0.0497], ["S", 0.6295, 0.4965, 0.9943], ["S", 0.6285, 0.4957, 0.1036], ["Mo", 0.9623, 0.3292, 0.0491], ["S", 0.6298, 0.9961, 0.9944], ["S", 0.6289, 0.9962, 0.1038], ["O", 0.3075, 0.3667, 0.5063], ["O", 0.3052, 0.3243, 0.5866], ["O", 0.0834, 0.6185, 0.817], ["O", 0.5403, 0.2332, 0.8769], ["O", 0.897, 0.8713, 0.2659], ["B", 0.2561, 0.0986, 0.4368], ["O", 0.9662, 0.4144, 0.8635], ["B", 0.7793, 0.8531, 0.8862], ["O", 0.96, 0.5027, 0.6187], ["O", 0.613, 0.3106, 0.7246], ["B", 0.3628, 0.6386, 0.2337], ["B", 0.4725, 0.6501, 0.7323], ["B", 0.6753, 0.8951, 0.7377], ["O", 0.3197, 0.5143, 0.2099], ["O", 0.2717, 0.2814, 0.2177], ["O", 0.6827, 0.5756, 0.5324], ["B", 0.9903, 0.6289, 0.6008], ["O", 0.1935, 0.5977, 0.418], ["B", 0.9142, 0.274, 0.8728], ["O", 0.902, 0.0785, 0.6695], ["O", 0.6044, 0.161, 0.5597], ["O", 0.7032, 0.4163, 0.2055], ["O", 0.592, 0.4627, 0.3422], ["O", 0.811, 0.7338, 0.4712], ["O", 0.0829, 0.0623, 0.8558], ["O", 0.2341, 0.9832, 0.6808], ["O", 0.2707, 0.8079, 0.2974], ["O", 0.0072, 0.9484, 0.6974], ["B", 0.3473, 0.411, 0.6239], ["B", 0.8219, 0.7324, 0.2773], ["O", 0.0013, 0.9733, 0.3401], ["B", 0.7132, 0.1392, 0.7676], ["B", 0.0425, 0.2394, 0.2827], ["O", 0.6891, 0.4755, 0.6641], ["O", 0.7856, 0.2814, 0.3341], ["O", 0.8623, 0.9924, 0.8913], ["B", 0.0398, 0.4801, 0.8243], ["O", 0.3438, 0.589, 0.7125], ["O", 0.5992, 0.2282, 0.2822], ["B", 0.3778, 0.2783, 0.2404], ["B", 0.8942, 0.9674, 0.6942], ["O", 0.7286, 0.6154, 0.4001], ["B", 0.7679, 0.5037, 0.2425], ["O", 0.6346, 0.7969, 0.8913], ["B", 0.3132, 0.1085, 0.3517], ["O", 0.4722, 0.4492, 0.6455], ["O", 0.1695, 0.9081, 0.547], ["O", 0.826, 0.7629, 0.8767], ["O", 0.9416, 0.3042, 0.6529], ["O", 0.795, 0.6388, 0.2418], ["O", 0.0319, 0.1138, 0.2734], ["B", 0.5352, 0.0334, 0.5805], ["B", 0.9748, 0.9858, 0.2941], ["O", 0.7715, 0.8703, 0.715], ["B", 0.6779, 0.4478, 0.7111], ["O", 0.126, 0.5317, 0.6784], ["O", 0.2322, 0.0524, 0.797], ["B", 0.2761, 0.9085, 0.7083], ["B", 0.2774, 0.3394, 0.4593], ["B", 0.2689, 0.2742, 0.5431], ["B", 0.6888, 0.6595, 0.4964], ["O", 0.2858, 0.0222, 0.3141], ["O", 0.4157, 0.1823, 0.2266], ["O", 0.1419, 0.889, 0.2235], ["O", 0.5402, 0.7924, 0.7415], ["B", 0.0106, 0.8657, 0.361], ["B", 0.6996, 0.5904, 0.3535], ["B", 0.0027, 0.6791, 0.82], ["B", 0.1074, 0.9625, 0.6662], ["B", 0.6559, 0.6003, 0.7653], ["O", 0.0723, 0.4127, 0.7899], ["O", 0.777, 0.1865, 0.8827], ["O", 0.5727, 0.6675, 0.4843], ["B", 0.1146, 0.5303, 0.3792], ["O", 0.9558, 0.8233, 0.4049], ["B", 0.2487, 0.5271, 0.6782], ["B", 0.8328, 0.7268, 0.4244], ["B", 0.271, 0.5594, 0.4447], ["O", 0.8075, 0.4524, 0.2798], ["O", 0.5214, 0.9192, 0.5561], ["B", 0.7949, 0.6781, 0.8382], ["B", 0.4189, 0.8854, 0.6461], ["O", 0.725, 0.0256, 0.7566], ["O", 0.5682, 0.0986, 0.2119], ["B", 0.9882, 0.0947, 0.8727], ["B", 0.4658, 0.7903, 0.5778], ["O", 0.2297, 0.8694, 0.7527], ["O", 0.3266, 0.6317, 0.2799], ["O", 0.4201, 0.7747, 0.6236], ["B", 0.2138, 0.1136, 0.8366], ["O", 0.346, 0.6414, 0.4815], ["O", 0.4602, 0.8818, 0.8914], ["O", 0.2684, 0.4369, 0.4324], ["O", 0.056, 0.8179, 0.8101], ["O", 0.7929, 0.089, 0.216], ["B", 0.462, 0.2515, 0.8436], ["B", 0.9223, 0.3211, 0.3452], ["B", 0.4594, 0.6596, 0.5068], ["O", 0.5187, 0.3007, 0.8], ["B", 0.5707, 0.4111, 0.6365], ["B", 0.7759, 0.54, 0.5508], ["O", 0.2552, 0.2214, 0.4371], ["O", 0.1086, 0.7527, 0.6107], ["B", 0.1724, 0.9134, 0.7863], ["O", 0.0094, 0.2274, 0.8703], ["B", 0.5309, 0.1762, 0.2408], ["O", 0.8967, 0.64, 0.571], ["O", 0.1923, 0.1324, 0.5375], ["O", 0.5528, 0.3152, 0.6033], ["B", 0.9743, 0.3108, 0.7625], ["O", 0.4498, 0.3763, 0.2748], ["O", 0.0134, 0.2564, 0.7265], ["O", 0.8644, 0.6051, 0.8329], ["O", 0.7419, 0.4024, 0.5495], ["O", 0.0828, 0.9529, 0.6188], ["B", 0.4764, 0.3605, 0.3205], ["B", 0.2085, 0.877, 0.3162], ["O", 0.9876, 0.409, 0.3824], ["O", 0.3612, 0.8646, 0.6893], ["B", 0.575, 0.251, 0.7684], ["O", 0.6966, 0.6714, 0.8072], ["B", 0.2518, 0.6774, 0.3049], ["O", 0.2692, 0.9667, 0.8935], ["O", 0.9837, 0.2591, 0.3216], ["O", 0.4455, 0.7635, 0.2123], ["O", 0.7772, 0.6966, 0.3225], ["O", 0.2581, 0.4514, 0.6413], ["B", 0.5499, 0.8475, 0.8914], ["B", 0.0135, 0.4484, 0.6502], ["B", 0.2005, 0.0225, 0.5197], ["B", 0.1205, 0.875, 0.5915], ["O", 0.2692, 0.0464, 0.3948], ["O", 0.3297, 0.2279, 0.8543], ["O", 0.1201, 0.3525, 0.2536], ["O", 0.5315, 0.5718, 0.7451], ["O", 0.3868, 0.2498, 0.3475], ["B", 0.235, 0.3823, 0.2275], ["B", 0.6827, 0.0899, 0.2143], ["B", 0.9532, 0.214, 0.6829], ["O", 0.4596, 0.68, 0.5545], ["O", 0.4811, 0.0156, 0.6251], ["B", 0.6341, 0.2928, 0.5721], ["O", 0.7349, 0.5528, 0.744], ["O", 0.8346, 0.2672, 0.7716], ["O", 0.2394, 0.0166, 0.4748], ["O", 0.0822, 0.8082, 0.3392], ["O", 0.5895, 0.1353, 0.7764], ["B", 0.7325, 0.3197, 0.2982], ["O", 0.1573, 0.5865, 0.3361], ["H", 0.2263, 0.9762, 0.2166], ["H", 0.682, 0.4604, 0.1798], ["H", 0.4639, 0.7505, 0.1801], ["H", 0.0662, 0.9067, 0.2169], ["H", 0.3279, 0.9236, 0.891], ["H", 0.1798, 0.8952, 0.9053], ["H", 0.4816, 0.1823, 0.9034], ["H", 0.716, 0.2264, 0.8797]]}, "definitions": "The barrier for holes is the channel's valence edge less the insulator's, and that for electrons is the insulator's conduction edge less the channel's. By our own rule, the glass's valence edge passes over one filled level for every 20 anions, which in oxides usually puts it 0.2 to 0.7 eV under the highest, and with nitrogen can put it further. Its conduction edge passes over up to as many empty levels that are spread over fewer than ten atoms.", "notes_on_the_results": {"caveats": ["The barriers rest on the dipoles of the film's faces, which the potential and the assumed amount of hydrogen set, and the standard errors leave that out. The potential feels no long-range field, and nothing keeps a film unpolarised. So a stack's barriers are for the film's middle, between faces whose own can differ by up to 1 eV in the stacks that count. An insulator that is grown on a sheet may meet it quite differently, and its screening of the sheet's gap isn't included."]}, "run_times": ["r²SCAN and HSE06 on the channel in our DFT code, 2 runs (3 to 12 atoms): 8 to 30 s each on 16 vCPUs (AMD EPYC, Intel Xeon).", "melt, quench and vibrations of the glass with PET-MAD, 6 runs (130 atoms): 1,594 to 1,760 s each on 4 vCPUs (Intel Xeon).", "r²SCAN relaxation of the glass in our DFT code, 6 runs (130 atoms): 505 to 1,236 s each on 16 vCPUs (AMD EPYC, Intel Xeon).", "levels of the glass in our DFT code, once with HSE06 and twice with dielectric-dependent PBE0, 6 runs (130 atoms): 222 to 370 s each on 16 vCPUs (AMD EPYC, Intel Xeon).", "melt and quench of the film with PET-MAD, 16 runs (157 atoms): 2,784 to 7,481 s each on 4 vCPUs (AMD EPYC).", "relaxation of the sheet on the film with PET-MAD and D3, 16 runs (193 atoms): 458 to 1,107 s each on 4 vCPUs (AMD EPYC, Intel Xeon).", "r²SCAN+rVV10 relaxation of the stack in our DFT code, 16 runs (193 atoms): 52 to 157 s each on 16 vCPUs (AMD EPYC, Intel Xeon)."]}